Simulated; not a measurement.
{"formula": "Ba2YTaS6", "space_group": "Fm-3m", "property": "band gap under pressure", "method": {"name": "r²SCAN+rVV10, from cells of slightly less and more volume with the shape and atoms relaxed, at 0 K", "program": "dft", "known_error": "In our tests of r²SCAN on nine mostly stiff crystals without moments, the gap's dE/d ln V was on average 1.0 eV from the measured one and its dE/dP 7 meV per GPa, though a soft crystal's error per GPa can be many times that."}, "notes": ["The slopes leave out spin–orbit coupling, which can change them."], "caution": "The crystal's structure or ground state is in some doubt; see the notes after the results.", "values": {"gap_slope_with_pressure_meV_per_GPa": -19.0, "gap_slope_with_log_volume_eV": 1.43, "least_direct_gap_slope_with_log_volume_eV": 1.43, "hydrostatic_bulk_modulus_GPa": 75.1}, "structure": {"cell": {"a": 10.07}, "sites": [["Ba", "8c", 0.25, 0.25, 0.25], ["Y", "4a", 0, 0, 0], ["Ta", "4b", 0.5, 0.5, 0.5], ["S", "24e", 0.2604, 0, 0]], "relaxed_in": "r²SCAN+rVV10", "starting_structure": "a calculated one from the Open Quantum Materials Database"}, "ground_state": {"method": "r²SCAN+rVV10", "program": "dft", "energy_above_hull_meV_per_atom": 76, "band_gap_eV": 0.81, "band_gap_with_spin_orbit_eV": 0.73, "magnetic_order": "none"}, "notes_on_the_results": {"notes": ["With 2% less and more volume (steps of 0.02 in ln V), and the shape and atoms relaxed, the pressure changes by +1.57 and −1.44 GPa, which is a bulk modulus of 75.1 GPa.", "The r²SCAN+rVV10 gap changes by −30 meV when squeezed and by +27 meV when stretched, so dE/d ln V is 1.43 eV and dE/dP is −19.0 meV per GPa.", "The gap stays direct, so the least direct gap has nearly the same slope.", "The remaining notes are on the crystal's structure and ground state.", "At its size, the gap in r²SCAN+rVV10 is typically 20 to 40% too narrow, by our tests, and can be under half the real one."]}, "run_times": {"this_property": ["r²SCAN+rVV10 relaxation in a fixed cell, 3 runs (10 atoms, 6×6×6 k-mesh): from 5 s (2 steps) to 7 s (3 steps) on 16 vCPUs (AMD EPYC), summing to 17 s.", "r²SCAN+rVV10 single point with band energies, 3 runs (10 atoms, 5×5×5 k-mesh, bands at 8 k-points): 9 to 12 s each on 4 vCPUs, summing to 33 s.", "Together these used 6.7 vCPU-minutes."]}}